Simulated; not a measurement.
{"formula": "Cu3GeS4", "space_group": "I-42m", "property": "orbital make-up of the electronic states", "method": {"name": "r²SCAN, with Löwdin's projections of the states", "program": "our DFT code", "known_error": "In our tests on 61 crystals, our DFT code and VASP agreed within 0.05 eV on a centre and 1 point on a share nine times in ten, but another choice of orbitals often changes a share by 10 to 60% of itself, and typically moves a centre by 0.1 eV, or by 0.3 for an early metal's d and 0.7 for a metal's p."}, "notes": ["Our DFT code projects the states on free atoms' orbitals, made orthogonal by Löwdin's method, and our own script averages over energy, so counts and shares are approximate.", "A shell's centre is the mean energy of the middle 80% of its filled states, over all its element's atoms, and its marks are the means around their 10% and 90% points. Its count includes its share of the bonds, so a formally empty shell has one too.", "Energies are from the Fermi level, and states are counted down to −12 eV, or −17 for Ge 4s, Ge 4p and S 3p. A shell may have gaps between its marks, so its centre is a mean and needn't be a level. Weight in a distant band can pull a mark far out, and the centre too.", "Densities of states are of both spins, and are converged to about 5%, except beside narrow peaks and in dips. Those at the Fermi level are averaged over about 0.1 eV, so beside a steep edge they take in its tail.", "The rest of the states lies in shells that aren't named, such as most elements' outer s, or in no orbital, as between the atoms. Most metals' empty p shells aren't projected on, so their neighbours' counts and shares take in part of that weight."], "values": {"filled_shells": {"Cu 3d": {"electrons_per_atom": 9.6, "centre_eV": -2.2, "lower_mark_eV": -4.2, "upper_mark_eV": -0.8}, "Ge 4s": {"electrons_per_atom": 1.3, "centre_eV": -10.5, "lower_mark_eV": -15.1, "upper_mark_eV": -5.3}, "Ge 4p": {"electrons_per_atom": 2.2, "centre_eV": null, "lower_mark_eV": null, "upper_mark_eV": -2.0}, "S 3p": {"electrons_per_atom": 4.7, "centre_eV": -4.01, "lower_mark_eV": -6.3, "upper_mark_eV": -0.7}}, "states_at_the_fermi_level_per_eV_per_atom": 0.59, "mean_states_per_eV_per_atom_in_ranges_from_the_fermi_level": {"−1.5 to 0 eV": 0.97, "−0.3 to 0 eV": 0.73, "0 to 0.3 eV": 0.36, "0 to 1.5 eV": 0.085}, "shares_at_the_fermi_level_percent": {"S 3p": 50, "Cu 3d": 46, "Ge 4p": 1, "the rest": 4}, "states_at_the_fermi_level_per_eV_per_atom_of_its_element": {"Cu 3d": 0.72, "Ge 4s": 0.01, "Ge 4p": 0.041, "S 3p": 0.59}}, "structure": {"cell": {"a": 5.23, "c": 10.506}, "sites": [["Cu", "2a", 0, 0, 0], ["Cu", "4d", 0, 0.5, 0.25], ["Ge", "2b", 0, 0, 0.5], ["S", "8i", 0.2482, 0.2482, 0.3747]], "relaxed_in": "r²SCAN", "starting_structure": "a calculated one from the Alexandria database"}, "ground_state": {"method": "r²SCAN", "program": "our DFT code", "energy_above_hull_meV_per_atom": 0, "magnetic_order": "none"}, "notes_on_the_results": {"notes": ["Part of Ge 4p lies far down, among the s bands, which pull its lower mark down to −13.9 eV, and can pull its centre too, which comes out at −6.91 eV, so neither is given as a value.", "Within 1.5 eV of the Fermi level the density of states, per eV and atom and averaged over about 0.1 eV, is highest (1.56) at −1.45 eV. It stays above half of that from −1.78 to −0.63 eV, which reaches beyond those 1.5 eV. Unaveraged, it is under 0.002, as in a gap or a very light band, from about +0.49 to +1.59 eV."]}, "run_times": {"this_property": ["Our DFT code, r²SCAN single point with density of states (8 atoms, 8×8×8 k-mesh, 14×14×14 k-mesh for the density of states): 22 s on 16 vCPUs (AMD EPYC)."]}}